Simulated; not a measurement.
{"formula": "Mg5Pd4Au", "space_group": "P4/mmm", "property": "Mössbauer parameters", "of": {"nucleus": "197Au"}, "method": {"name": "r²SCAN", "program": "dft", "known_error": "Those of linear gold(I) were 11 to 38% too small, and those of square-planar gold(III) up to 1.9 mm/s off, most of all where the measured one is near zero."}, "notes": ["Spin–orbit coupling is left out, which can move the gradients at and beside Au. In our tests it moved some heavy elements' by next to nothing, and Bi's in Bi₂Se₃ by over half.", "The line was fitted to shifts from −1.47 to +2.45 mm/s, so one outside that range may be further off."], "structure": {"cell": {"a": 3.128, "c": 16.425}, "sites": [["Mg", "1a", 0, 0, 0], ["Mg", "2g", 0, 0, 0.1959], ["Mg", "2g", 0, 0, 0.3924], ["Pd", "2h", 0.5, 0.5, 0.0973], ["Pd", "2h", 0.5, 0.5, 0.2933], ["Au", "1d", 0.5, 0.5, 0.5]], "relaxed_in": "r²SCAN", "starting_structure": "a calculated one from the Alexandria database"}, "values": {"sites": {"Au": {"isomer_shift_mm_per_s": null, "quadrupole_splitting_mm_per_s": 0.24, "Vzz_1e21_V_per_m2": 2.25, "asymmetry": 0, "Vzz_axis": "along c"}}}, "ground_state": {"method": "r²SCAN", "program": "dft", "energy_above_hull_meV_per_atom": 2, "magnetic_order": "none"}, "notes_on_the_results": {"notes": ["The parameters are for atoms at rest. Velocities are for the γ ray of 77.3 keV. The splitting has the sign of eQVzz, for the ground level's tabulated quadrupole moment Q of +547 mb (Stone, IAEA, INDC(NDS)-0833, 2021).", "At Au the isomer shift comes out as +4.33 mm/s.", "By Löwdin's projections in the DFT code, Au's d orbitals hold 9.83 electrons, and dxy + dx²−y² − (dxz + dyz)/2 − dz² is 0.00, with z along the axis of Vzz. These counts move charge from anions to cations, so they compare only between sites with like neighbours, and to about 0.03 electron. A positive imbalance makes Vzz more positive, but uneven p orbitals, which aren't counted, often outweigh it.", "The isomer shift is against a source in Pt, from the density at the nucleus by a straight line that is fitted to the measured shifts of 12 sites. It misses those by nearly a fifth of their range, so the shift isn't given as a value."]}, "run_times": {"this_property": ["r²SCAN single point with electric field gradients (10 atoms, 2,646 k-points): 70 s on 4 vCPUs (Intel Xeon).", "r²SCAN single point with electric field gradients on a coarser k-mesh as a check (10 atoms, 1,200 k-points): 61 s on 4 vCPUs (Intel Xeon).", "r²SCAN single point (10 atoms, 512 k-points): 14 s on 4 vCPUs (AMD EPYC).", "Together these used 9.7 vCPU-minutes."]}}